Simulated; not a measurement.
{"formula": "Sc2PaMoO8", "space_group": "Cmmm", "property": "band gap", "method": {"name": "HSE06, without phonons or spin–orbit coupling", "program": "dft", "known_error": "In our one test on a magnet of a 4d or 5d metal HSE06's gap was about 2 eV wider than the measured one, and in 44 magnetic insulators of 3d metals it missed by 0.7 eV on average."}, "notes": ["Whether the gap is direct is judged in the zone of the magnetic cell, which is twice as large as the crystal's primitive cell and folds its bands.", "Spin–orbit coupling, which is left out, may narrow this gap, as it does those of UO₃'s forms by 0.4 to 1.0 eV (Wei et al., 2025).", "Without it, HSE06's gaps for four of those are 0.3 to 1.3 eV wider than the measured ones.", "An atomic sphere holds only a third to three quarters of a 4d or 5d ion's spin.", "The remaining notes are on the crystal's structure and ground state.", "Few compounds of Pa have been made, so a missing competing phase is likelier than usual.", "r²SCAN can choose the wrong magnetic order, or give one to a crystal that really has none."], "structure": {"cell": {"a": 6.746, "b": 6.849, "c": 6.552}, "sites": [["Sc", "4k", 0, 0, 0.2562], ["Pa", "2b", 0.5, 0, 0], ["Mo", "2c", 0.5, 0, 0.5], ["O", "4g", 0.1882, 0, 0], ["O", "4h", 0.2177, 0, 0.5], ["O", "8n", 0, 0.3048, 0.2695]], "relaxed_in": "r²SCAN", "starting_structure": "a calculated one from the Alexandria database"}, "values": {"band_gap_eV": 2.08, "gap_type": "indirect, but nearly direct", "least_direct_gap_eV": 2.11, "band_gap_with_spin_orbit_eV": null, "sizes_of_the_largest_moments_within_atomic_spheres_μB": {"Mo": 0.5}}, "ground_state": {"method": "r²SCAN", "program": "dft", "energy_above_hull_meV_per_atom": 72, "band_gap_eV": 0.78, "band_gap_with_spin_orbit_eV": 0.78, "magnetic_order": "antiferromagnetic"}, "notes_on_the_results": {"notes": ["HSE06 with spin–orbit coupling isn't set up here for magnets. The change that the coupling makes in r²SCAN would leave a gap of 2.08 eV, but what it does to this partly filled shell there needn't hold in HSE06."]}, "run_times": {"this_property": ["HSE06 single point with band energies (24 atoms, 30 k-points, bands at 6 k-points, spin-polarised): 4.5 min on 16 vCPUs (AMD EPYC)."]}}